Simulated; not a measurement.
{"formula": "Ag2Au6Si", "space_group": "P-62m", "property": "plasma frequency and Fermi velocity", "method": {"name": "r²SCAN", "program": "The DFT code and BoltzTraP2 26.3.1", "known_error": "In our tests on 28 metals, its plasma frequencies missed the measured ones by 13% in the median and were mostly too high, most of all in the magnets Fe and FeSn, at 1.7 and 2.6 times the measured."}, "notes": ["BoltzTraP2 interpolated the bands from 792 irreducible k-points. The sums over the Fermi surface are at 300 K, without spin–orbit coupling. The plasma frequency is Drude's, unscreened. All electrons are taken to have one mean free path λ, which isn't calculated. Correlations that make electrons heavier are left out."], "structure": {"cell": {"a": 7.989, "c": 2.831}, "sites": [["Ag", "2c", "1/3", "2/3", 0], ["Au", "3f", 0.2697, 0, 0], ["Au", "3g", 0.6039, 0, 0.5], ["Si", "1b", 0, 0, 0.5]], "relaxed_in": "r²SCAN", "starting_structure": "a calculated one from the Alexandria database"}, "values": {"plasma_frequency_eV": 5.22, "rms_fermi_velocity_1e5_m_per_s": 8.77, "resistivity_times_mean_free_path_1e-16_ohm_m2": 16.6, "lowest_plasma_frequency_eV": 4.79, "highest_plasma_frequency_eV": 5.99, "resistivity_times_mean_free_path_along_best_axis_1e-16_ohm_m2": 11.8, "resistivity_times_mean_free_path_along_worst_axis_1e-16_ohm_m2": 20.8}, "ground_state": {"method": "r²SCAN", "program": "dft", "energy_above_hull_meV_per_atom": 77, "magnetic_order": "none"}, "notes_on_the_results": {"notes": ["The plasma frequency is 4.79 eV in the ab plane and 5.99 along c, with a root mean square of 5.22. On their own k-mesh, these sums have 0.24 states per eV and atom at the Fermi level.", "The resistivity times λ is 20.8 × 10⁻¹⁶ Ω m² in the ab plane and 11.8 along c, with a harmonic mean of 16.6."]}, "run_times": {"this_property": ["r²SCAN single point with band energies (9 atoms, 350 k-points, bands at 63 k-points): 28 s on 4 vCPUs (Intel Xeon).", "r²SCAN single point with band energies, 6 runs (9 atoms, 350 k-points): from 10 s (bands at 144 k-points) to 24 s (bands at 792 k-points) on 16 vCPUs (AMD EPYC), summing to 1.9 min.", "BoltzTraP2, band interpolation and Boltzmann transport, 4 runs (9 atoms, 7 bands): from 12 s (63 irreducible k-points) to 17 s (792 irreducible k-points) on 4 vCPUs (Intel Xeon), summing to 54 s.", "Together these used 36 vCPU-minutes."]}}